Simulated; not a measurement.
{"formula": "Mg2AgAu4Zn", "space_group": "P4/mmm", "property": "plasma frequency and Fermi velocity", "method": {"name": "r²SCAN", "program": "The DFT code and BoltzTraP2 26.3.1", "known_error": "In our tests on 28 metals, its plasma frequencies missed the measured ones by 13% in the median and were mostly too high, most of all in the magnets Fe and FeSn, at 1.7 and 2.6 times the measured."}, "notes": ["BoltzTraP2 interpolated the bands from 360 irreducible k-points. The sums over the Fermi surface are at 300 K, without spin–orbit coupling. The plasma frequency is Drude's, unscreened. All electrons are taken to have one mean free path λ, which isn't calculated. Correlations that make electrons heavier are left out."], "values": {"plasma_frequency_eV": 7.87, "rms_fermi_velocity_1e5_m_per_s": 12.7, "resistivity_times_mean_free_path_1e-16_ohm_m2": 10.4, "lowest_plasma_frequency_eV": 7.41, "highest_plasma_frequency_eV": 8.09, "resistivity_times_mean_free_path_along_best_axis_1e-16_ohm_m2": 9.72, "resistivity_times_mean_free_path_along_worst_axis_1e-16_ohm_m2": 11.9}, "structure": {"cell": {"a": 4.415, "c": 6.95}, "sites": [["Mg", "1a", 0, 0, 0], ["Mg", "1d", 0.5, 0.5, 0.5], ["Ag", "1b", 0, 0, 0.5], ["Au", "4i", 0, 0.5, 0.2355], ["Zn", "1c", 0.5, 0.5, 0]], "relaxed_in": "r²SCAN", "starting_structure": "a calculated one from the Open Quantum Materials Database"}, "ground_state": {"method": "r²SCAN", "program": "dft", "energy_above_hull_meV_per_atom": 4, "magnetic_order": "none"}, "notes_on_the_results": {"notes": ["The plasma frequency is 8.09 eV in the ab plane and 7.41 along c, with a root mean square of 7.87. On their own k-mesh, these sums have 0.25 states per eV and atom at the Fermi level.", "The resistivity times λ is 9.72 × 10⁻¹⁶ Ω m² in the ab plane and 11.9 along c, with a harmonic mean of 10.4."]}, "run_times": {"this_property": ["r²SCAN single point with band energies, 2 runs (8 atoms, 384 k-points): 16 s (bands at 72 k-points) and 17 s (bands at 147 k-points) on 4 vCPUs (AMD EPYC).", "r²SCAN single point with band energies, 3 runs (8 atoms, 384 k-points): from 10 s (bands at 320 k-points) to 11 s (bands at 360 k-points) on 16 vCPUs (AMD EPYC), summing to 32 s.", "BoltzTraP2, band interpolation and Boltzmann transport, 3 runs (8 atoms): from 10 s (7 bands, 147 irreducible k-points) to 17 s (8 bands, 360 irreducible k-points) on 4 vCPUs (Intel Xeon), summing to 38 s.", "Together these used 13 vCPU-minutes."]}}